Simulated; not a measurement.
{"formula": "AlGeTe3", "space_group": "P-31m", "property": "refractive index and optical absorption", "method": {"name": "r²SCAN with spin–orbit coupling, by independent particles, with the shift that would give HSE06's gap without the coupling, and without excitons, local fields or phonons", "program": "dft", "known_error": "In our tests it missed 15 measured gaps of compounds of Tl, Pb or Bi by 0.4 eV on average, mostly too low, and eight refractive indices were 4% too high."}, "notes": ["Each transition is smeared by 0.1 eV, which limits how well an onset is placed.", "Local fields would lower the index and the absorption most for light polarised perpendicular to its layers. In our tests on four layered semiconductors, that index less the one within the layers was 0.2 to 0.6 too high, so a large birefringence may be half the real one, and a small one many times too small or of the wrong sign.", "The onsets share the error of HSE06's gap. In our tests on 150 semiconductors to which it gave 1 to 4 eV, HSE06 missed the measured gap by 0.3 eV on average, and was up to about 1 eV too narrow in ionic ones.", "The remaining notes are on the crystal's structure and ground state.", "The gap in r²SCAN+rVV10 is typically 20 to 30% too narrow, by our tests.", "With spin–orbit coupling a gap in r²SCAN+rVV10 is usually too narrow, so it needn't be nearer the real one than the gap without."], "structure": {"cell": {"a": 6.935, "c": 7.166}, "sites": [["Al", "2c", "1/3", "2/3", 0], ["Ge", "2e", 0, 0, 0.1662], ["Te", "6k", 0.3623, 0, 0.2469]], "relaxed_in": "r²SCAN+rVV10", "starting_structure": "a calculated one, made by putting other elements into a structure from the Materials Project or the Crystallography Open Database and relaxing it with the learned potential PET-OMat"}, "values": {"refractive_index_at_long_wavelengths": 3.3, "electronic_permittivity": 10.9, "refractive_index_at_589_nm": 4.23, "refractive_index_at_589_nm_by_polarisation": {"across c": 4.61, "along c": 3.35}, "birefringence_at_long_wavelengths": 0.669, "birefringence_at_589_nm": 1.263, "abbe_number": null, "onset_of_direct_absorption_at_1_per_μm_eV": 1.72, "onset_above_band_gap_eV": 0.3, "onset_of_direct_absorption_at_10_per_μm_eV": 2.01, "direct_absorption_at_589_nm_per_μm": 13, "efficiency_of_an_ideal_solar_cell_0.5_μm_thick_by_direct_absorption_percent": 23.3}, "ground_state": {"method": "r²SCAN+rVV10", "program": "dft", "energy_above_hull_meV_per_atom": 0, "magnetic_order": "none"}, "notes_on_the_results": {"notes": ["Every transition is moved up by 0.27 eV, which without the coupling would make the least direct gap 1.78 eV, as in HSE06. The coupling narrows r²SCAN's least direct gap by 0.27 eV, to 1.24 eV, which the shift makes 1.51 eV. It narrows r²SCAN's band gap by 0.23 eV, and the same change turns the 1.66 eV in HSE06 into 1.43 eV.", "The polarisations' onsets lie close together: their spread, from where one reaches 1 per μm to where all do, is 0.04 eV.", "Up to 9 eV, the mean ε₂, smoothed, has peaks of 12 at 2.8 eV, 15 at 4.1 eV and 13 at 5.4 eV.", "Light of 589 nm lies above the direct gap, so the index there is the real part of a complex one, which we haven't tested and which can change fast with the wavelength. The mean index doesn't rise from 656 nm to 486, where it is 4.15 and 4.09, so it has no Abbe number.", "Sunlight (AM1.5G) offers 31.8 mA/cm² above the band gap of 1.43 eV, of which a film 500 nm thick on a mirror, with no reflection at its front, absorbs 22.6 by direct transitions. With only the radiative loss of a perfect absorber with that gap, a film's efficiency would be 23.3%.", "Without the coupling, by the same functional and shift, absorption would reach 1 per μm at 1.83 eV, which is 0.17 eV above its band gap of 1.66 eV; at 589 nm the absorption would be 9.4 per μm and the index 4.22; a film's efficiency would be 23.7%."]}, "run_times": {"this_property": ["r²SCAN single point, 2 runs (10 atoms): 7 s (4×4×4 k-mesh) and 8 s (150 k-points) on 4 vCPUs (AMD EPYC).", "r²SCAN single point with band energies, 4 runs (10 atoms, 4×4×4 k-mesh): from 7 s (bands at 35 k-points) to 35 s (bands at 60 k-points) on 4 vCPUs, summing to 67 s.", "HSE06 single point with band energies (10 atoms, 4×4×4 k-mesh, bands at 4 k-points): 25 s on 16 vCPUs (AMD EPYC).", "r²SCAN+SOC single point with band energies (10 atoms, 4×4×4 k-mesh, with a search for the band edges over many further k-points): 11 s on 16 vCPUs (AMD EPYC).", "r²SCAN+SOC single point with independent-particle optics (10 atoms, 4×4×4 k-mesh, 16×16×16 k-mesh for the optics, 106 empty bands): 21 min on 32 vCPUs (AMD EPYC).", "r²SCAN single point with independent-particle optics (10 atoms, 4×4×4 k-mesh, 16×16×16 k-mesh for the optics, 53 empty bands): 2.2 min on 16 vCPUs (AMD EPYC).", "r²SCAN single point with independent-particle optics (10 atoms, 4×4×4 k-mesh, 53 empty bands): 6.0 min on 4 vCPUs (AMD EPYC).", "Together these used 12 vCPU-hours."]}}